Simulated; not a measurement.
{"formula": "MnIn2GeO6", "space_group": "R3", "property": "orbital make-up of the electronic states", "method": {"name": "r²SCAN+U (U = 1.7 eV on Mn), with Löwdin's projections of the states", "program": "our DFT code", "known_error": "In our tests on eleven compounds of Cr to Ni, VASP's U, which acts on other orbitals than our DFT code's, gave the d states 1 to 9 points more of the valence edge, in one made the lowest empty state another band's, and moved the d states' centre up by up to 0.4 eV and the anion's p down by up to 0.6 in the five where those were compared, while another choice of orbitals often changes a share by 10 to 60% of itself."}, "notes": ["Our DFT code projects the states on free atoms' orbitals, made orthogonal by Löwdin's method, and our own script averages over energy, so counts and shares are approximate.", "A shell's centre is the mean energy of the middle 80% of its filled states, over all its element's atoms, and its marks are the means around their 10% and 90% points. Its count includes its share of the bonds, so a formally empty shell has one too.", "What a shell has below the lowest energy that is counted, as in the 2s bands of N, O and F, is left out, so its count can be short.", "Energies are from the valence-band top, and states are counted down to −12 eV, or −17 for In 5s and Ge 4s. A shell may have gaps between its marks, so its centre is a mean and needn't be a level. Weight in a distant band can pull a mark far out, and the centre too.", "The U lowers the filled states of the shell that it acts on and raises the empty ones, so these figures depend on its size.", "The shares of the highest filled and the lowest empty state are means over any states that are degenerate with them. Those within 0.3 eV can differ, since a flatter band nearby can outweigh that state.", "These states are calculated without spin–orbit coupling, which would split In 5p.", "The remaining notes are on the crystal's structure and ground state.", "In our tests on oxides of divalent Mn or Ni, the gap in r²SCAN with a U was mostly too narrow, by up to 1.8 eV.", "r²SCAN+U can choose the wrong magnetic order, or give one to a crystal that really has none."], "caution": "Some of these results are doubtful; see the notes after them.", "values": {"filled_shells": {"Mn 3d": {"electrons_per_atom": 5.2, "centre_eV": -2.25, "lower_mark_eV": -4.8, "upper_mark_eV": -0.2}, "In 5s": {"electrons_per_atom": 0.6, "centre_eV": -5.99, "lower_mark_eV": -7.4, "upper_mark_eV": -3.7}, "In 5p": {"electrons_per_atom": 0.7, "centre_eV": -4.32, "lower_mark_eV": -6.1, "upper_mark_eV": -2.5}, "Ge 4s": {"electrons_per_atom": 0.6, "centre_eV": -8.41, "lower_mark_eV": -8.7, "upper_mark_eV": -6.6}, "Ge 4p": {"electrons_per_atom": 0.9, "centre_eV": -5.34, "lower_mark_eV": -6.4, "upper_mark_eV": -3.3}, "O 2p": {"electrons_per_atom": 5.0, "centre_eV": -3.48, "lower_mark_eV": -6.3, "upper_mark_eV": -1.6}}, "shares_within_0.3_eV_of_the_valence_band_top_percent": {"Mn 3d": 49, "O 2p": 46, "In 5p": 1, "Ge 4p": 1, "the rest": 4}, "shares_within_0.3_eV_of_the_conduction_band_bottom_percent": {"In 5s": 36, "O 2p": 9, "Ge 4s": 8, "In 5p": 3, "Ge 4p": 1, "the rest": 42}, "shares_of_the_highest_filled_state_percent": {"O 2p": 49, "Mn 3d": 48, "the rest": 3}, "shares_of_the_lowest_empty_state_percent": {"In 5s": 38, "Ge 4s": 9, "O 2p": 5, "In 5p": 1, "Ge 4p": 1, "the rest": 46}}, "structure": {"cell": {"a": 5.315, "c": 14.107}, "sites": [["Mn", "3a", 0, 0, 0], ["In", "3a", 0, 0, 0.2184], ["In", "3a", 0, 0, 0.7261], ["Ge", "3a", 0, 0, 0.5157], ["O", "9b", 0.0096, 0.7248, 0.6057], ["O", "9b", 0.0446, 0.3425, 0.1154]], "relaxed_in": "r²SCAN+U (U = 1.7 eV on Mn)", "starting_structure": "a calculated one from the Alexandria database"}, "ground_state": {"method": "r²SCAN+U", "program": "our DFT code", "energy_above_hull_meV_per_atom": 37, "magnetic_order": "antiferromagnetic"}, "notes_on_the_results": {"notes": ["The rest of the states lies in shells that aren't named, such as most elements' outer s, or in no orbital, as between the atoms. At the conduction-band bottom it is so large that the named shells are a poor description. Most metals' empty p shells aren't projected on, so their neighbours' counts and shares take in part of that weight."]}, "run_times": {"this_property": ["Our DFT code, r²SCAN+U single point with density of states (20 atoms, 100 k-points, 880-point k-mesh for the density of states, spin-polarised): 5.5 min on 16 vCPUs (AMD EPYC)."]}}